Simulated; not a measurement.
{"material": "amorphous SiO₂/largely crystalline HfO₂ with an oxide layer of 50% B and 50% Dy", "family": "dipole layers between amorphous silica and largely crystalline hafnia", "design": {"dopant": "B", "codopant": "Dy", "share": 50}, "added_cations_1e14_per_cm2": {"B": 3.63, "Dy": 3.63}, "method": "Learned potentials made this structure. NEP89 quenched the two films, and PET-MAD relaxed them, and then, with every mass set to 25 u, melted the middle of the stack at 5000 K, held it at 3200 K for 4.5 ps, cooled it to 1400 K in 9 ps and then to 100 K, and relaxed it. r²SCAN in our DFT code at 500 eV (PAW, Γ point, dipole correction) then relaxed it for up to 12 steps, towards 0.12 eV/Å. Atoms tagged 0 stayed where the potentials put them, and those tagged 2 moved as one body. The undoped stacks' and crystalline oxides' values were calculated beforehand in our DFT code, with the same PAW files. A threshold shift is the vacuum step of a blank, which is the same stack with a layer of HfO₂, less this stack's. The learned potential is poor for open 4f shells, so it melted Y in place of Dy, and only the DFT relaxation tells the two apart. There Dy is trivalent, with its 4f electrons held in the core, so their levels are left out of the gap.", "check_against_measurements": "This method missed its check: for six elements, differences between mean shifts were 0.32 V off, where 0.25 was allowed and predicting no change gives 0.44. That supports a large change's direction, and not its size. The other quantities are unchecked. No measured shift was compared for B. Measured with Dy alone, in other stacks: about −0.25 V from a 1 nm cap, of which an unknown share reached the interface (Van Elshocht et al., Journal of Vacuum Science and Technology B 27, 209, 2009).", "limits": "There is no silicon channel, gate metal or fixed charge, and the layer was put at the interface by hand. The potentials have no explicit long-range electrostatics. PET-MAD's energies favour large dipoles more than r²SCAN's do, so it probably exaggerates differences between layers. The slab's free faces can set its gap. The melt's height is fixed by an assumed volume for each oxide, which the added thickness mostly repeats.", "note": "This is one small glass. Its step scatters from glass to glass by 0.6 to 1.2 V, depending on the layer, so only the mean of many is a prediction. A state's shares are as our DFT code divides it among the atoms, and another division would give other shares.", "caution": "Some of these results are doubtful; see the notes after them.", "zero_of_the_shifts": "The blank only adds HfO₂ to HfO₂, which should shift nothing, yet its vacuum step lies 0.26 ± 0.05 V from that of the stack with no layer, for an unknown cause. So the zero of these shifts is unsure by about that much, and those from the blank were mostly more negative than the measured ones.", "threshold_shift_of_all_cells_V": {"mean": -0.361, "standard_error": 0.077, "cells": 128, "mean_from_the_stack_with_no_layer": -0.097}, "r2SCAN": {"vacuum_step_hafnia_less_silica_eV": -0.953, "slab_gap_eV": 4.405, "highest_filled_state_shares": {"O": 0.94, "Si": 0.0, "Hf": 0.01, "B": 0.02, "Dy": 0.02}, "lowest_empty_state_shares": {"O": 0.4, "Si": 0.0, "Hf": 0.6, "B": 0.01, "Dy": 0.0}, "threshold_shift_V": -1.046, "largest_force_left_eV_per_angstrom": 0.071, "dopants": {"B": {"effective_coordination_number": 2.91, "oxygen_bond_angstrom": 1.377, "share_of_its_oxygens_on_Si": 0.33, "share_of_its_oxygens_on_Hf": 0.5}, "Dy": {"effective_coordination_number": 4.88, "oxygen_bond_angstrom": 2.239, "share_of_its_oxygens_on_Si": 0.57, "share_of_its_oxygens_on_Hf": 0.43}}, "Si_O_Si_bridges": 42, "oxygens_on_one_Si": 12, "O_O_bonds": 0}, "HSE06_on_that_structure": {"vacuum_step_hafnia_less_silica_eV": -1.07, "slab_gap_eV": 5.494}, "structure_from_the_learned_potentials": {"cell_angstrom": [10.5, 10.5, 29.0], "elements": "O O O O Si O O Si O O O Si O O Si O O Si O O O O O O O O O O Si O Si O Si O O Si O Si O O O O Si O Si O O Si O O Si Si Si O O Si O O O O O Si Si O Si Si O Si Si Si O O O O O O O O O O O Hf Hf O Hf Hf O O O O O O O O O O O O O Hf O Hf O Hf O O O Hf O O O O Hf O O O O O Hf O Hf O Hf Hf Hf Hf Hf Hf Hf Hf O O O Hf Hf O O Hf O O O Hf O Hf B Dy B O O B O O O O O O Dy Dy O O O Dy B O", "tags": "10111101010011110011001101001001100010001001010101010111000000010100100111211111222121211122212122222212121112221111221211211111212212222222111211111111111111111111", "positions_angstrom": [[1.302, 2.228, 9.619], [8.316, 8.392, 5.479], [6.607, 3.799, 10.865], [10.172, 9.611, 12.272], [0.43, 0.219, 11.437], [1.205, 0.124, 15.314], [6.318, 6.711, 5.3], [5.105, 3.634, 10.302], [1.421, 1.264, 5.554], [6.423, 0.584, 10.453], [6.534, 1.057, 5.979], [5.37, 5.598, 5.992], [2.998, 8.829, 11.723], [9.175, 1.898, 13.932], [7.026, 9.663, 11.119], [10.06, 1.648, 11.364], [9.181, 1.003, 5.621], [1.27, 0.757, 8.851], [4.246, 0.683, 12.772], [5.893, 2.211, 13.407], [0.269, 9.429, 5.755], [5.67, 9.144, 5.787], [5.867, 8.762, 11.645], [3.272, 7.279, 9.409], [2.613, 5.385, 7.595], [10.341, 3.706, 15.265], [7.86, 4.992, 8.157], [8.038, 2.604, 7.337], [8.852, 3.205, 14.805], [3.978, 0.631, 5.755], [2.709, 4.539, 6.211], [9.493, 5.997, 10.229], [2.902, 7.288, 11.04], [3.137, 3.019, 6.508], [5.168, 0.045, 8.053], [8.206, 8.943, 8.379], [0.875, 10.165, 9.968], [0.126, 0.5, 6.138], [1.202, 4.577, 5.619], [2.591, 0.856, 7.924], [4.385, 4.89, 9.52], [9.595, 8.329, 7.801], [6.825, 8.054, 6.062], [3.868, 6.382, 11.899], [2.78, 1.459, 6.424], [5.077, 2.426, 9.157], [8.992, 4.563, 5.817], [8.517, 5.891, 13.762], [10.44, 6.802, 5.827], [4.358, 2.806, 11.585], [10.389, 5.257, 6.3], [0.106, 5.82, 11.429], [3.793, 6.082, 8.436], [9.844, 6.12, 12.808], [9.362, 3.458, 9.692], [3.272, 10.43, 11.719], [3.939, 5.173, 5.323], [8.042, 10.459, 7.814], [7.034, 8.044, 7.691], [0.086, 0.824, 7.75], [4.993, 6.322, 7.393], [9.786, 8.22, 6.185], [7.77, 4.099, 6.807], [8.039, 9.02, 9.987], [9.235, 4.966, 9.026], [5.094, 0.85, 9.451], [6.305, 4.276, 6.149], [5.329, 0.082, 6.43], [0.167, 2.95, 10.494], [7.97, 1.132, 6.702], [10.423, 5.112, 7.934], [1.336, 6.813, 11.167], [2.593, 3.506, 13.866], [7.004, 3.65, 19.481], [5.779, 7.029, 23.645], [6.97, 1.545, 18.045], [4.858, 0.056, 19.908], [7.854, 3.075, 16.072], [2.115, 2.333, 16.431], [4.197, 5.623, 17.749], [8.542, 1.778, 21.883], [1.822, 8.774, 23.272], [4.408, 0.026, 22.172], [4.437, 0.353, 16.164], [9.656, 3.528, 22.172], [5.682, 5.139, 19.665], [5.82, 5.272, 21.689], [4.461, 3.614, 20.067], [7.204, 6.636, 13.354], [4.75, 7.924, 17.644], [8.221, 7.024, 23.698], [2.97, 0.025, 23.696], [3.293, 5.276, 21.884], [4.036, 7.292, 14.998], [0.529, 7.027, 23.644], [1.683, 3.594, 19.077], [5.779, 3.525, 23.647], [0.572, 8.774, 21.687], [2.97, 3.525, 23.7], [1.821, 5.275, 23.272], [8.221, 0.025, 23.696], [7.074, 8.774, 23.273], [4.768, 6.984, 20.135], [1.822, 1.773, 23.272], [9.75, 3.459, 20.016], [0.57, 5.276, 21.685], [9.956, 1.784, 17.938], [0.289, 5.174, 19.424], [9.818, 6.954, 19.982], [3.293, 1.777, 21.883], [8.544, 8.775, 21.883], [8.541, 5.276, 21.882], [0.172, 5.483, 16.2], [2.157, 0.732, 18.778], [9.778, 8.831, 17.409], [6.433, 6.258, 18.129], [8.22, 3.527, 23.699], [5.82, 1.767, 21.69], [0.647, 1.711, 19.502], [0.569, 1.766, 21.688], [2.897, 7.119, 16.483], [7.403, 8.893, 19.193], [7.072, 1.774, 23.274], [5.529, 8.733, 19.465], [3.011, 3.766, 17.533], [9.335, 8.804, 19.285], [8.475, 3.004, 18.122], [2.644, 0.355, 16.875], [4.407, 3.526, 22.176], [5.625, 1.933, 19.432], [2.97, 7.025, 23.697], [5.821, 8.773, 21.689], [9.887, 0.057, 20.055], [9.658, 0.026, 22.17], [7.073, 5.275, 23.274], [3.293, 8.775, 21.882], [0.53, 3.527, 23.641], [4.408, 7.027, 22.173], [5.78, 0.026, 23.645], [0.529, 0.026, 23.644], [1.357, 5.995, 17.886], [0.174, 8.957, 15.702], [4.514, 2.492, 17.851], [9.658, 7.026, 22.17], [9.041, 9.718, 13.087], [7.649, 2.403, 12.105], [3.122, 4.073, 14.941], [9.553, 4.809, 17.808], [2.097, 8.891, 16.941], [4.8, 1.974, 12.6], [8.231, 4.215, 13.643], [4.3, 3.768, 15.569], [9.025, 6.128, 15.278], [3.767, 0.31, 10.229], [1.022, 7.178, 15.403], [2.321, 4.945, 15.81], [1.115, 2.076, 14.375], [5.22, 7.362, 13.183], [7.923, 10.265, 12.4], [1.817, 0.641, 12.181], [0.607, 4.218, 11.404], [5.649, 2.053, 15.916], [5.199, 6.624, 17.73], [9.148, 9.317, 14.35]]}, "structure_after_r2SCAN": {"cell_angstrom": [10.5, 10.5, 29.0], "elements": "O O O O Si O O Si O O O Si O O Si O O Si O O O O O O O O O O Si O Si O Si O O Si O Si O O O O Si O Si O O Si O O Si Si Si O O Si O O O O O Si Si O Si Si O Si Si Si O O O O O O O O O O O Hf Hf O Hf Hf O O O O O O O O O O O O O Hf O Hf O Hf O O O Hf O O O O Hf O O O O O Hf O Hf O Hf Hf Hf Hf Hf Hf Hf Hf O O O Hf Hf O O Hf O O O Hf O Hf B Dy B O O B O O O O O O Dy Dy O O O Dy B O", "tags": "10111101010011110011001101001001100010001001010101010111000000010100100111211111222121211122212122222212121112221111221211211111212212222222111211111111111111111111", "positions_angstrom": [[1.306, 2.242, 9.588], [8.316, 8.392, 5.479], [6.599, 3.829, 10.745], [10.128, 9.642, 12.233], [0.432, 0.224, 11.416], [1.165, 0.209, 15.109], [6.318, 6.711, 5.3], [5.092, 3.656, 10.231], [1.421, 1.264, 5.554], [6.432, 0.673, 10.395], [6.534, 1.057, 5.979], [5.37, 5.598, 5.992], [2.987, 8.86, 11.677], [9.091, 1.972, 13.784], [6.988, 9.733, 11.059], [10.095, 1.668, 11.341], [9.181, 1.003, 5.621], [1.27, 0.757, 8.851], [4.238, 0.751, 12.732], [5.916, 2.27, 13.288], [0.269, 9.429, 5.755], [5.67, 9.144, 5.787], [5.766, 8.896, 11.55], [3.291, 7.326, 9.352], [2.613, 5.385, 7.595], [10.296, 3.81, 15.026], [7.86, 4.992, 8.157], [8.038, 2.604, 7.337], [8.796, 3.315, 14.606], [3.978, 0.631, 5.755], [2.709, 4.539, 6.211], [9.506, 6.022, 10.197], [2.928, 7.332, 10.978], [3.137, 3.019, 6.508], [5.168, 0.045, 8.053], [8.206, 8.943, 8.379], [0.874, 10.16, 9.954], [0.126, 0.5, 6.138], [1.202, 4.577, 5.619], [2.591, 0.856, 7.924], [4.347, 4.909, 9.499], [9.595, 8.329, 7.801], [6.825, 8.054, 6.062], [3.918, 6.426, 11.802], [2.78, 1.459, 6.424], [5.034, 2.46, 9.076], [8.992, 4.563, 5.817], [8.512, 5.97, 13.582], [10.44, 6.802, 5.827], [4.347, 2.841, 11.503], [10.389, 5.257, 6.3], [0.15, 5.855, 11.365], [3.793, 6.082, 8.436], [9.913, 6.183, 12.743], [9.352, 3.462, 9.702], [3.286, 10.456, 11.695], [3.939, 5.173, 5.323], [8.042, 10.459, 7.814], [7.034, 8.044, 7.691], [0.086, 0.824, 7.75], [4.993, 6.322, 7.393], [9.786, 8.22, 6.185], [7.77, 4.099, 6.807], [8.016, 9.04, 9.98], [9.235, 4.966, 9.026], [5.077, 0.896, 9.415], [6.305, 4.276, 6.149], [5.329, 0.082, 6.43], [0.184, 2.969, 10.469], [7.97, 1.132, 6.702], [10.423, 5.112, 7.934], [1.375, 6.838, 11.086], [2.568, 3.557, 13.658], [6.934, 3.724, 19.229], [5.723, 7.107, 23.37], [6.901, 1.639, 17.771], [4.797, 0.138, 19.637], [7.797, 3.232, 15.864], [2.048, 2.417, 16.198], [4.175, 5.685, 17.517], [8.486, 1.855, 21.608], [1.766, 8.852, 22.996], [4.352, 0.104, 21.897], [4.393, 0.411, 15.903], [9.599, 3.605, 21.897], [5.621, 5.223, 19.387], [5.764, 5.35, 21.414], [4.392, 3.707, 19.781], [7.263, 6.77, 13.084], [4.707, 7.989, 17.39], [8.165, 7.101, 23.422], [2.913, 0.103, 23.421], [3.236, 5.354, 21.609], [3.982, 7.349, 14.803], [0.472, 7.105, 23.368], [1.614, 3.656, 18.828], [5.723, 3.603, 23.372], [0.515, 8.851, 21.411], [2.913, 3.603, 23.424], [1.765, 5.353, 22.996], [8.164, 0.102, 23.42], [7.018, 8.852, 22.998], [4.709, 7.062, 19.863], [1.766, 1.851, 22.996], [9.677, 3.536, 19.751], [0.514, 5.354, 21.41], [9.886, 1.874, 17.664], [0.244, 5.249, 19.172], [9.754, 7.017, 19.731], [3.236, 1.854, 21.608], [8.488, 8.852, 21.607], [8.485, 5.354, 21.606], [0.136, 5.572, 15.972], [2.078, 0.791, 18.538], [9.764, 8.883, 17.236], [6.408, 6.322, 17.85], [8.164, 3.605, 23.424], [5.764, 1.845, 21.414], [0.574, 1.782, 19.233], [0.513, 1.844, 21.412], [2.853, 7.193, 16.297], [7.333, 8.967, 18.93], [7.016, 1.851, 22.998], [5.466, 8.817, 19.204], [2.963, 3.843, 17.31], [9.26, 8.873, 19.085], [8.42, 3.106, 17.888], [2.616, 0.445, 16.641], [4.35, 3.604, 21.9], [5.561, 2.012, 19.17], [2.913, 7.103, 23.422], [5.764, 8.851, 21.414], [9.808, 0.149, 19.791], [9.602, 0.104, 21.895], [7.016, 5.353, 22.998], [3.236, 8.853, 21.607], [0.473, 3.605, 23.366], [4.351, 7.105, 21.897], [5.723, 0.104, 23.37], [0.472, 0.103, 23.368], [1.34, 6.078, 17.666], [0.165, 9.042, 15.545], [4.414, 2.5, 17.602], [9.602, 7.104, 21.895], [8.983, 9.778, 13.028], [7.648, 2.411, 11.952], [3.101, 4.134, 14.727], [9.521, 4.892, 17.567], [2.073, 8.981, 16.728], [4.799, 2.027, 12.521], [8.206, 4.308, 13.416], [4.273, 3.824, 15.361], [8.943, 6.193, 15.12], [3.763, 0.353, 10.207], [0.982, 7.266, 15.197], [2.291, 5.012, 15.591], [1.058, 2.162, 14.191], [5.248, 7.427, 13.075], [7.885, 10.332, 12.324], [1.819, 0.647, 12.147], [0.64, 4.252, 11.342], [5.638, 2.097, 15.721], [5.176, 6.694, 17.459], [9.055, 9.395, 14.29]]}, "notes_on_the_results": {"known_limit": "Where our DFT code holds a lanthanide's 4f shell in the core, it uses pslibrary's PAW files with an added f projector. That projector was set by agreement with VASP, so a repeat in VASP isn't wholly independent. "}, "run_times": ["melt and quench of 2 cells with the learned potential PET-MAD, 64 runs (164 atoms): 2,063 to 5,415 s each on 4 vCPUs (AMD EPYC, Intel Xeon).", "r²SCAN relaxation in our DFT code, 128 runs (164 atoms): 121 to 945 s each on 16 vCPUs (AMD EPYC, Intel Xeon).", "HSE06 single point in our DFT code, 4 runs (164 atoms): 488 to 1,310 s each on 16 vCPUs (AMD EPYC, Intel Xeon)."]}